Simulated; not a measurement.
{"formula": "Ba2MgAg4Zn3", "space_group": "P-4m2", "property": "electric field gradients and quadrupole couplings", "method": {"name": "r²SCAN", "program": "dft", "known_error": "In our tests on 74 crystals, 83 quadrupole couplings of various elements lay typically 10% from the measured ones, and within 25% four times in five, though small ones can be far off."}, "notes": ["The gradients are for atoms at rest. Vzz is the tensor's principal value of largest size. A coupling is the size of eQVzz/h, for the isotope's tabulated quadrupole moment Q (Stone, IAEA, INDC(NDS)-0833, 2021). A site's number counts its element's sites in the structure's order."], "caution": "Some of these results are doubtful; see the notes after them.", "values": {"sites": {"Ba": {"Vzz_1e21_V_per_m2": -0.66, "asymmetry": 0.51, "isotope": "137Ba", "quadrupole_coupling_size_MHz": 3.74, "highest_NQR_line_MHz": 1.95}, "Mg": {"Vzz_1e21_V_per_m2": 0.65, "asymmetry": 0.0, "isotope": "25Mg", "quadrupole_coupling_size_MHz": 3.14, "highest_NQR_line_MHz": 0.943}, "Ag1": {"Vzz_1e21_V_per_m2": 8.44, "asymmetry": 0.0}, "Ag2": {"Vzz_1e21_V_per_m2": 8.9, "asymmetry": 0.0}, "Ag3": {"Vzz_1e21_V_per_m2": -4.75, "asymmetry": 0.81}, "Zn1": {"Vzz_1e21_V_per_m2": 2.52, "asymmetry": 0.0, "Vzz_axis": "along c", "isotope": "67Zn", "quadrupole_coupling_size_MHz": 7.43, "highest_NQR_line_MHz": 2.23}, "Zn2": {"Vzz_1e21_V_per_m2": -1.45, "asymmetry": 0.12, "Vzz_axis": "along c (towards a neighbouring Ag)", "isotope": "67Zn", "quadrupole_coupling_size_MHz": 4.28, "highest_NQR_line_MHz": 1.28}}}, "structure": {"cell": {"a": 4.724, "c": 10.755}, "sites": [["Ba", "2g", 0, 0.5, 0.2613], ["Mg", "1a", 0, 0, 0], ["Ag", "1c", 0.5, 0.5, 0.5], ["Ag", "1d", 0, 0, 0.5], ["Ag", "2g", 0, 0.5, 0.866], ["Zn", "1b", 0.5, 0.5, 0], ["Zn", "2g", 0, 0.5, 0.6161]], "relaxed_in": "r²SCAN", "starting_structure": "a calculated one from the Alexandria database"}, "ground_state": {"method": "r²SCAN", "program": "dft", "energy_above_hull_meV_per_atom": 67, "magnetic_order": "none"}, "notes_on_the_results": {"notes": ["At Ba, Mg, Ag1, Ag2 and Ag3, a coarser mesh of k-points may change the gradient by up to a quarter, or by 0.04 × 10²¹ V/m² where it is small.", "Where the asymmetry is near 1, Vzz's sign and axis say little."]}, "run_times": {"this_property": ["r²SCAN single point with electric field gradients (10 atoms, 1,620 k-points): 28 s on 16 vCPUs (AMD EPYC).", "r²SCAN single point with electric field gradients (10 atoms, 768 k-points): 58 s on 4 vCPUs (AMD EPYC).", "Together these used 11 vCPU-minutes."]}}